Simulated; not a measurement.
{"material": "A free film of monoclinic (P2₁/c) ZrO2 with (111) faces, 5 layers of cations thick, at its crystal's own lattice, with 4 × (HF taken up) on each face of the cell", "series": ["A free film of monoclinic (P2₁/c) ZrO2 with (111) faces, 5 layers of cations thick, at its crystal's own lattice, with both faces ended alike. What changes is the ending.", "A free film of a compound in the phase monoclinic (P2₁/c) with (111) faces, 5 layers of cations thick, at its crystal's own lattice, with 4 × (HF taken up) on each face of the cell. What changes is the compound.", "A free film of ZrO2 with faces that come from the fluorite cube's {111}, 5 layers of cations thick, at its crystal's own lattice, with 4 × (HF taken up) on each face of the cell. What changes is the phase and its face.", "A free film of monoclinic (P2₁/c) ZrO2 with (111) faces, 5 layers of cations thick, at its crystal's own lattice, with n × (HF taken up) on each face of the cell. What changes is the number n."], "method": "Plane-wave PAW DFT in VASP 6.6.1, with static nuclei and a 600 eV cutoff, on a neutral periodic film of Zr20O40F8H8 with 14 Å of vacuum and a dipole correction. It was cut from the crystal's r²SCAN+rVV10 structure (indexed on a cell of 5.130, 5.234 and 5.291 Å at 90.0°, 99.1° and 90.0°), with a face of 7.328 × 7.442 Å at 115.0°. Energies are on a 1×2 k-mesh that is shifted off Γ. Levels are on a 2×2 one with Γ, which can miss a band's edge, and so are HSE06's energies, as differences from r²SCAN+rVV10's. One-shot HSE06 is HSE06's energy and levels on r²SCAN+rVV10's orbitals, without self-consistency. There is no vibrational energy, substrate or electrode. The learned potential PET-MAD, with an electrostatic term of ours, relaxed 717 arrangements of a face on 1 cut of the crystal, with the inside held, and then 48 whole films. It also relaxed 1 start made from the forms that like films take at another thickness or strain, in a smaller cell or in a like compound. With steps from PET-MAD, r²SCAN+rVV10 relaxed 3 structures, and this is the lowest that keeps the phase. The others ended +0.03 and +0.07 eV from it. No larger cell was searched, and no other phase unless this film or a like one fell into it. Every atom was free, with no symmetry. The other functionals' values are single points on that structure and on its crystal's. By our own marks, a film keeps its phase if at most a twentieth of its middle layers' bonds break, as few are new, and as vectors they lie within 0.42 Å of the crystal's on average. A bond that moves by over 1.2 Å counts as broken.", "known_errors": ["We have no measured energy for this sort of ending.", "The crystals' ionisation energies in HSE06, one-shot or self-consistent, against 9 from photoemission on oxides and GaN: 7% off on average (our mark is 10%), and 3 are too large in size; the changes between them are 71% off (mark 50%), and 24 of 27 go the right way. This missed our marks.", "A search with twice the effort, from another seed, found a lower form, by over 0.02 J/m², in 3 of 34 films with an ending or moved ions that keep their phase. The largest gain was 0.09 J/m², or 8% of their mean surface energy.", "The records give the forms so found, but a film with no such start may have missed as much.", "With hydrogen on the faces, the levels depend on which of several nearly tied arrangements is lowest. In 33 of our first 94 watered films with several forms, those within 0.1 eV of each other differed by over 0.5 eV in the vacuum's step, and by up to 1.9 eV, or 30% of an ionisation energy.", "In PBEsol, Quantum ESPRESSO's energies for each area differ from VASP's by 1.1% on average, in 82 of our bare films.", "On average over the 319 of our bare ZrO2 films that had both, one-shot HSE06 differs from self-consistent HSE06 by 0.2% in the energy for each area, +0.05 eV (+0.6%) in the ionisation energy and +0.12 eV (+2.4%) in the gap."], "thickness_at_the_crystal's_density_nm": 1.42, "r²SCAN+rVV10_phase": "Of the 56 bonds that its middle has as cut, it has broken 0, and it has made 0 new. As vectors they lie 0.03 Å from the crystal's. The coordination there is 6.7. So it keeps its phase.", "energies": {"about": "The film's energy over that of its crystal and the gases, for the area of its two faces, so it's their mean. The cell takes up 8 HF, as free molecules at 0 K.", "surface_energy_J_per_m2": {"r²SCAN+rVV10": -0.841, "r²SCAN": -0.91, "PBEsol": -0.83, "LDA": -1.081, "one-shot HSE06": -0.784}, "the_compound's_usual_phase": "monoclinic (P2₁/c)", "the_film's_energy_over_that_phase's_crystal_and_the_gases_meV_per_cation": {"r²SCAN+rVV10": -259.3, "r²SCAN": -280.8, "PBEsol": -255.9, "LDA": -333.3, "one-shot HSE06": -241.8}, "coverage": "8.09 × (HF taken up) per nm²", "energy_of_the_change_from_the_bare_film_eV": {"for": "each (HF taken up)", "r²SCAN+rVV10": -1.854, "r²SCAN": -1.735, "PBEsol": -1.629, "LDA": -2.004, "one-shot HSE06": -1.562, "methods_agree_on_the_sign": "yes"}}, "r²SCAN+rVV10_stress": {"about": "The film's stress beyond its crystal's, as the mean of its two faces. It's positive where a face would shrink, and x is along the cell's first axis.", "surface_stress_N_per_m": {"xx": -1.24, "yy": -0.26, "xy": -0.08}}, "levels_eV": {"the_top's_vacuum_over_the_bottom's": {"r²SCAN+rVV10": 0.0, "r²SCAN": 0.0, "PBEsol": 0.0, "LDA": 0.0}, "about_the_edges": "Against the vacuum beside each face. The film's own edges are its last filled and first empty levels, wherever in the film they lie. The crystal's edges are those of the bulk, placed by the mean potential at the middle layers' cations, so they leave out surface states and confinement.", "the_film's_own_edges": {"r²SCAN+rVV10": {"top": {"ionisation_energy": 7.86, "electron_affinity": 3.61}, "bottom": {"ionisation_energy": 7.86, "electron_affinity": 3.61}, "gap": 4.25}, "one-shot HSE06": {"top": {"ionisation_energy": 8.59, "electron_affinity": 3.16}, "bottom": {"ionisation_energy": 8.6, "electron_affinity": 3.16}, "gap": 5.43}}, "the_crystal's_edges": {"r²SCAN+rVV10": {"top": {"ionisation_energy": 7.86, "electron_affinity": 3.71}, "bottom": {"ionisation_energy": 7.86, "electron_affinity": 3.71}, "gap": 4.15}, "one-shot HSE06": {"top": {"ionisation_energy": 8.58, "electron_affinity": 3.27}, "bottom": {"ionisation_energy": 8.59, "electron_affinity": 3.28}, "gap": 5.31}}, "change_in_the_crystal's_ionisation_energy_from_the_bare_film_as_the_faces'_mean": {"r²SCAN+rVV10": 0.66, "one-shot HSE06": 0.66, "methods_agree_on_the_sign": "yes"}}, "r²SCAN+rVV10_structure": {"about": "Coordinations are Hoppe's effective ones, with their weighted bond lengths. An anion's charge is Bader's, with its hydrogens'. A face's anions are those down to 1.2 Å under its outer layer of cations.", "space_group_within_0.05_A": "P-1", "its_cut_leaves_two_like_faces": true, "the_crystal": {"coordination": 6.7, "bond_A": 2.143, "bader_charge_e": 2.67, "anions": ["4 O on 3 cations at 2.10 Å, -1.31 e", "4 O on 4 cations at 2.21 Å, -1.36 e"]}, "layers_of_cations_from_the_top": {"coordination": [6.6, 6.7, 6.7, 6.7, 6.6], "bond_A": [2.115, 2.144, 2.144, 2.144, 2.115], "bader_charge_e": [2.72, 2.67, 2.67, 2.67, 2.72]}, "spacings_between_them_A": [2.839, 2.843, 2.843, 2.839], "their_changes_from_the_crystal's_percent": [0.0, 0.2, 0.2, 0.0], "each_face's_anions_and_any_foreign_ones_inside": {"top": ["3 F on 1 cation at 2.00 Å, -0.74 e", "1 F on 2 cations at 2.09 Å, -0.78 e", "2 O on 3 cations at 2.08 Å, -1.29 e", "2 O on 4 cations at 2.20 Å, -1.35 e", "1 OH on 2 cations at 2.14 Å, -0.65 e", "1 OH on 3 cations at 2.27 Å, -0.68 e", "1 OH2 on 1 cation at 2.20 Å, +0.05 e"], "bottom": ["3 F on 1 cation at 2.00 Å, -0.74 e", "1 F on 2 cations at 2.09 Å, -0.78 e", "2 O on 3 cations at 2.08 Å, -1.29 e", "2 O on 4 cations at 2.20 Å, -1.35 e", "1 OH on 2 cations at 2.14 Å, -0.65 e", "1 OH on 3 cations at 2.27 Å, -0.68 e", "1 OH2 on 1 cation at 2.20 Å, +0.05 e"]}, "cell_A": [[7.328, 0.0, 0.0], [-3.15, 6.743, 0.0], [0.0, 0.0, 29.4]], "fractional_positions": {"F": "0.8011 0.0117 0.7626; 0.2383 0.8501 0.7591; 0.7195 0.4852 0.7507; 0.5473 0.0514 0.7109; 0.0173 0.1005 0.2891; 0.8450 0.6668 0.2493; 0.3263 0.3018 0.2409; 0.7640 0.1407 0.2374", "H": "0.5684 0.6814 0.7612; 0.9894 0.3538 0.7590; 0.3853 0.7512 0.7580; 0.4468 0.3016 0.7531; 0.1177 0.8502 0.2469; 0.1796 0.4006 0.2420; 0.5752 0.7980 0.2410; 0.9960 0.4697 0.2389", "O": "0.4430 0.6601 0.7462; 0.3268 0.2519 0.7342; 0.0011 0.3653 0.7263; 0.9404 0.8422 0.7028; 0.1835 0.6786 0.6747; 0.5749 0.5141 0.6682; 0.1262 0.1774 0.6628; 0.8027 0.2847 0.6518; 0.6781 0.9015 0.6399; 0.3453 0.0138 0.6288; 0.9010 0.6657 0.6195; 0.3002 0.5013 0.6139; 0.5394 0.3360 0.5789; 0.9355 0.1638 0.5723; 0.4897 0.8286 0.5649; 0.1506 0.9335 0.5544; 0.0552 0.5601 0.5409; 0.7152 0.6698 0.5318; 0.2629 0.3221 0.5246; 0.6639 0.1616 0.5185; 0.9006 0.9902 0.4815; 0.3016 0.8297 0.4754; 0.8494 0.4822 0.4682; 0.5094 0.5917 0.4591; 0.4140 0.2183 0.4456; 0.0749 0.3233 0.4351; 0.6290 0.9880 0.4276; 0.0252 0.8159 0.4210; 0.2645 0.6506 0.3861; 0.6637 0.4861 0.3805; 0.2193 0.1381 0.3712; 0.8865 0.2504 0.3601; 0.7619 0.8672 0.3482; 0.4384 0.9745 0.3372; 0.9897 0.6377 0.3318; 0.3812 0.4733 0.3253; 0.6243 0.3097 0.2972; 0.5635 0.7867 0.2737; 0.2378 0.9000 0.2658; 0.1218 0.4918 0.2537", "Zr": "0.2453 0.9833 0.6986; 0.8300 0.0580 0.6966; 0.8541 0.5400 0.6898; 0.2964 0.4660 0.6880; 0.6260 0.6506 0.6015; 0.1852 0.7184 0.5988; 0.6562 0.1240 0.5957; 0.2155 0.1894 0.5909; 0.9846 0.3022 0.5049; 0.5489 0.3759 0.5031; 0.0156 0.7760 0.4969; 0.5799 0.8497 0.4951; 0.3490 0.9625 0.4091; 0.9084 0.0279 0.4043; 0.3794 0.4335 0.4012; 0.9387 0.5013 0.3985; 0.2681 0.6859 0.3120; 0.7105 0.6119 0.3102; 0.7348 0.0939 0.3034; 0.3194 0.1685 0.3014"}}, "run_times": ["a crystal's r²SCAN+rVV10 relaxation in VASP, with steps from PET-MAD (12 atoms): 274 s on 16 vCPUs (AMD EPYC).", "a search of the faces with the learned potential PET-MAD, 5 runs (60 to 76 atoms): 219 to 481 s each on 16 vCPUs (AMD EPYC, Intel Xeon).", "a film's r²SCAN+rVV10 relaxation in VASP, with steps from PET-MAD, 4 runs (60 to 76 atoms): 709 to 1,980 s each on 16 vCPUs (AMD EPYC).", "relaxations with the learned potential PET-MAD, 3 runs (60 to 76 atoms): 36 to 72 s each on 8 vCPUs (AMD EPYC, Intel Xeon).", "a film's single points in VASP, in r²SCAN+rVV10, r²SCAN, PBEsol and the LDA, with Bader's charges by critic2, 2 runs (60 to 76 atoms): 962 to 1,525 s each on 16 vCPUs (AMD EPYC, Intel Xeon).", "a film's one-shot HSE06 single point in VASP, after one in r²SCAN+rVV10 (76 atoms): 1,776 s on 32 vCPUs (Intel Xeon).", "a crystal's single points in VASP, in r²SCAN+rVV10, r²SCAN, PBEsol and the LDA, with Bader's charges by critic2 (12 atoms): 274 s on 8 vCPUs (AMD EPYC).", "a crystal's one-shot HSE06 single point in VASP, after one in r²SCAN+rVV10, 2 runs (12 atoms): 165 to 197 s each on 8 vCPUs (AMD EPYC, Intel Xeon).", "a crystal's single points in VASP, in r²SCAN+rVV10, r²SCAN, PBEsol and the LDA, with Bader's charges by critic2 (12 atoms): 179 s on 16 vCPUs (AMD EPYC).", "a film's one-shot HSE06 single point in VASP, after one in r²SCAN+rVV10 (60 atoms): 1,140 s on 16 vCPUs (AMD EPYC).", "a molecule's r²SCAN+rVV10 relaxation in VASP, and its single points in the other functionals (2 atoms): 496 s on 16 vCPUs (AMD EPYC)."]}